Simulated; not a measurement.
{"series": "Capture at the (+2/+1) level of C_O in bixbyite In₂O₃, alone and with a neighbouring defect", "what_changes": "the neighbour", "about": "These values are gathered from the members' own records, and the series may have further members that aren't given here. A pair of members is compared in the methods that have both. The methods disagree on it if two put it in opposite orders, each by more than any stated margin, and it's otherwise too close to tell if one is within that margin. Signs are counted likewise. A percentage is null where the mean size is within the margin. Agreement between methods doesn't show that they're right.", "quantities": [{"quantity": "the level above the valence band, in eV", "methods_and_checks": ["DFT, in supercells of 120 to 224 sites, with the screened hybrid HSE06, r²SCAN with 1/ε∞ of exact exchange (DD-r²SCAN), the middle-range hybrid HISS and plain r²SCAN. Each has its own band edges and its own curves, along the line between the two charges' minima. A small v is a vacancy. HSE06's levels passed their lab check, missing 55 measured ones, mostly in Si, Ge and GaN, by 0.13 eV on average (10% of the gap), while HISS's and r²SCAN's failed it. HSE06's differences within a host missed by 0.14 eV, nearly their own mean size, its only three in oxides were about 0.4 eV too shallow, and no gate oxide or silicon nitride was checked."], "members": [{"member": "C_O–v_O", "note": "+2 is never the stable charge. +1 is never the stable charge. Its own record has further notes.", "HSE06": 2.11, "DD-r²SCAN": 2.33, "HISS": 2.51, "r²SCAN": 1.18}, {"member": "C_O–H_i", "note": "+2 is never the stable charge. Its own record has further notes. In C_O–H_i(+2), C has left its site. In C_O–H_i(+1), C has left its site.", "HSE06": 2.12, "DD-r²SCAN": 2.68, "HISS": 2.65, "r²SCAN": 1.45}, {"member": "C_O–F_O", "note": "+2 is never the stable charge. Its own record has further notes.", "DD-r²SCAN": 2.81, "HISS": 2.85, "r²SCAN": 1.54}, {"member": "C_O–Ti_In", "note": "It lies on site 2 of In's 2 kinds (6 O at a mean 2.19 Å in the crystal). Its own record has further notes.", "HSE06": 2.4, "DD-r²SCAN": 2.96, "HISS": 2.99, "r²SCAN": 1.66}, {"member": "C_O–Sn_In", "note": "It lies on site 2 of In's 2 kinds (6 O at a mean 2.19 Å in the crystal). +1 is never the stable charge. Its own record has further notes.", "HSE06": 2.34, "DD-r²SCAN": 2.93, "HISS": 2.93, "r²SCAN": 1.65}, {"member": "C_O–W_In", "note": "It lies on site 2 of In's 2 kinds (6 O at a mean 2.19 Å in the crystal). +2 is never the stable charge. Its own record has further notes.", "HSE06": 1.52, "DD-r²SCAN": 2.05, "HISS": 2.06}]}, {"quantity": "the mean of the two charges' relaxation energies, in eV", "methods_and_checks": ["DFT, in supercells of 120 to 224 sites, with the screened hybrid HSE06, r²SCAN with 1/ε∞ of exact exchange (DD-r²SCAN), the middle-range hybrid HISS and plain r²SCAN. Each has its own band edges and its own curves, along the line between the two charges' minima. A small v is a vacancy. These missed their lab check: 20 in HSE06, mostly in GaN, were too large by 0.17 eV on average (53% of their mean), as an offset and not a factor, though changes within a host were good to 28%."], "members": [{"member": "C_O–v_O", "note": "+2 is never the stable charge. +1 is never the stable charge. Its own record has further notes. HSE06's, DD-r²SCAN's, HISS's and r²SCAN's rest on an extended curve."}, {"member": "C_O–H_i", "note": "+2 is never the stable charge. Its own record has further notes. In C_O–H_i(+2), C has left its site. In C_O–H_i(+1), C has left its site. r²SCAN's rests on an extended curve.", "DD-r²SCAN": 1.08, "HISS": 1.15}, {"member": "C_O–F_O", "note": "+2 is never the stable charge. Its own record has further notes. r²SCAN's rests on an extended curve.", "HSE06": 1.01, "DD-r²SCAN": 1.13, "HISS": 1.24, "r²SCAN": 0.87}, {"member": "C_O–Ti_In", "note": "It lies on site 2 of In's 2 kinds (6 O at a mean 2.19 Å in the crystal). Its own record has further notes. r²SCAN's rests on an extended curve.", "HSE06": 0.94, "DD-r²SCAN": 1.02, "HISS": 1.09, "r²SCAN": 0.81}, {"member": "C_O–Sn_In", "note": "It lies on site 2 of In's 2 kinds (6 O at a mean 2.19 Å in the crystal). +1 is never the stable charge. Its own record has further notes. r²SCAN's rests on an extended curve.", "HSE06": 0.96, "DD-r²SCAN": 1.06, "HISS": 1.14, "r²SCAN": 0.82}, {"member": "C_O–W_In", "note": "It lies on site 2 of In's 2 kinds (6 O at a mean 2.19 Å in the crystal). +2 is never the stable charge. Its own record has further notes.", "HSE06": 0.93, "DD-r²SCAN": 1.01, "HISS": 1.09, "r²SCAN": 0.8}]}, {"quantity": "the classical barrier to capturing an electron, in eV, where the level is in the gap and the curves give one under 2.5", "methods_and_checks": ["DFT, in supercells of 120 to 224 sites, with the screened hybrid HSE06, r²SCAN with 1/ε∞ of exact exchange (DD-r²SCAN), the middle-range hybrid HISS and plain r²SCAN. Each has its own band edges and its own curves, along the line between the two charges' minima. A small v is a vacancy. These missed their lab check: half of 16 in HSE06 were 0.12 to 2.3 eV where the measured activation energy is under 0.09, so a high one doesn't show that the real capture is slow."], "members": [{"member": "C_O–v_O", "note": "+2 is never the stable charge. +1 is never the stable charge. Its own record has further notes. HSE06's, DD-r²SCAN's and HISS's rest on an extended curve."}, {"member": "C_O–H_i", "note": "+2 is never the stable charge. Its own record has further notes. In C_O–H_i(+2), C has left its site. In C_O–H_i(+1), C has left its site.", "HSE06": 0.07, "DD-r²SCAN": 0.02, "HISS": 0.02}, {"member": "C_O–F_O", "note": "+2 is never the stable charge. Its own record has further notes.", "DD-r²SCAN": 0.05, "HISS": 0.07}, {"member": "C_O–Ti_In", "note": "It lies on site 2 of In's 2 kinds (6 O at a mean 2.19 Å in the crystal). Its own record has further notes.", "DD-r²SCAN": 0.05, "HISS": 0.06}, {"member": "C_O–Sn_In", "note": "It lies on site 2 of In's 2 kinds (6 O at a mean 2.19 Å in the crystal). +1 is never the stable charge. Its own record has further notes.", "DD-r²SCAN": 0.06, "HISS": 0.07}, {"member": "C_O–W_In", "note": "It lies on site 2 of In's 2 kinds (6 O at a mean 2.19 Å in the crystal). +2 is never the stable charge. Its own record has further notes.", "HSE06": 0.01, "DD-r²SCAN": 0.06, "HISS": 0.04, "r²SCAN": 0.0}]}, {"quantity": "the classical barrier to capturing a hole, in eV, where the level is in the gap and the curves give one under 2.5", "methods_and_checks": ["DFT, in supercells of 120 to 224 sites, with the screened hybrid HSE06, r²SCAN with 1/ε∞ of exact exchange (DD-r²SCAN), the middle-range hybrid HISS and plain r²SCAN. Each has its own band edges and its own curves, along the line between the two charges' minima. A small v is a vacancy. These missed their lab check: half of 16 in HSE06 were 0.12 to 2.3 eV where the measured activation energy is under 0.09, so a high one doesn't show that the real capture is slow."], "members": [{"member": "C_O–v_O", "note": "+2 is never the stable charge. +1 is never the stable charge. Its own record has further notes.", "r²SCAN": 0.0}, {"member": "C_O–H_i", "note": "+2 is never the stable charge. Its own record has further notes. In C_O–H_i(+2), C has left its site. In C_O–H_i(+1), C has left its site."}, {"member": "C_O–F_O", "note": "+2 is never the stable charge. Its own record has further notes. HSE06's, DD-r²SCAN's, HISS's and r²SCAN's rest on an extended curve."}, {"member": "C_O–Ti_In", "note": "It lies on site 2 of In's 2 kinds (6 O at a mean 2.19 Å in the crystal). Its own record has further notes."}, {"member": "C_O–Sn_In", "note": "It lies on site 2 of In's 2 kinds (6 O at a mean 2.19 Å in the crystal). +1 is never the stable charge. Its own record has further notes. DD-r²SCAN's rests on an extended curve."}, {"member": "C_O–W_In", "note": "It lies on site 2 of In's 2 kinds (6 O at a mean 2.19 Å in the crystal). +2 is never the stable charge. Its own record has further notes. DD-r²SCAN's and HISS's rest on an extended curve.", "r²SCAN": 0.0}]}]}